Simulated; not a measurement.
{"formula": "Sr3V2O7", "space_group": "I4/mmm", "property": "Bader charges", "method": {"name": "r²SCAN+U (U = 1 eV on V), with Bader's analysis of the density", "program": "our DFT code", "known_error": "In our tests on over 100 crystals, our DFT code's and VASP's mean charges of an element differed by 0.01 e in the median, and by about 0.3 e at most, in perchlorates, where our DFT code's match a calculation with all the electrons."}, "notes": ["Sites are numbered by element in the order of the structure's list, and are given only where an element's atoms differ by 0.05 e or more.", "A Bader charge is not an oxidation state: in a salt it's usually smaller, and in an alloy it also counts how the atoms share the space.", "Our own script averages the atoms' charges, and gives any maximum of the density on a bond between two like atoms of a non-metal or metalloid to those atoms.", "The remaining notes are on the crystal's structure and ground state.", "The measured crystal that matches it was made under high pressure, and may be only metastable at normal pressure.", "r²SCAN+U can choose the wrong magnetic order, or give one to a crystal that really has none.", "A U can give moments to a compound with one d electron that really has none, as it does the metal SrVO₃, and VO₂, whose ions really pair."], "caution": "The crystal's structure or ground state is in some doubt; see the notes after the results.", "structure": {"cell": {"a": 3.917, "c": 19.708}, "sites": [["Sr", "2a", 0, 0, 0], ["Sr", "4e", 0, 0, 0.1802], ["V", "4e", 0, 0, 0.4025], ["O", "2b", 0, 0, 0.5], ["O", "4e", 0, 0, 0.3083], ["O", "8g", 0, 0.5, 0.0953]], "relaxed_in": "r²SCAN+U (U = 1 eV on V)", "starting_structure": "a measured one from the Crystallography Open Database"}, "values": {"mean_charges_e": {"Sr": 1.6, "V": 2.2, "O": -1.32}, "charges_of_unlike_sites_e": {"O1": -1.26, "O2": -1.33, "O3": -1.32}, "mean_basin_volumes_Å3": {"Sr": 15.9, "V": 6.7, "O": 12.9}}, "ground_state": {"method": "r²SCAN+U", "program": "our DFT code", "energy_above_hull_meV_per_atom": 7, "magnetic_order": "antiferromagnetic", "kind_of_order_is_decided_in_this_method": false}, "notes_on_the_results": {"notes": ["The remaining notes are on the crystal's structure and ground state.", "The magnetic order is undecided, since a last start reached a state below the one that is given, and no other orders were tried there.", "Against the structure on which the magnetic orders were first compared, the lowest one's relaxation strains the crystal by up to 1.9% and shifts atoms by up to 0.07 Å.", "Relaxed from bonds that are long and short in turn from ion to ion, which the starting structure's symmetry forbids, the crystal reaches a state with parallel spins that lies 43 meV per V below the state that is given, with a gap of about 0.6 eV. That shifts atoms by up to 0.07 Å, and the gain includes any tilts or other moves that come with it. So it would distort, and the values are the undistorted crystal's."]}, "run_times": {"this_property": ["Our DFT code, r²SCAN+U single point with Bader charges (24 atoms, 189 k-points, spin-polarised): 22 s on 16 vCPUs (AMD EPYC)."]}}